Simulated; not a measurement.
{"formula": "Cs2GeI2Br2", "space_group": "I4/mmm", "property": "Bader charges", "method": {"name": "r²SCAN+rVV10, with Bader's analysis of the density", "program": "our DFT code", "known_error": "In our tests on over 100 crystals, our DFT code's and VASP's mean charges of an element differed by 0.01 e in the median, and by about 0.3 e at most, in perchlorates, where our DFT code's match a calculation with all the electrons."}, "notes": ["A Bader charge is not an oxidation state: in a salt it's usually smaller, and in an alloy it also counts how the atoms share the space.", "Our own script averages the atoms' charges, and gives any maximum of the density on a bond between two like atoms of a non-metal or metalloid to those atoms.", "The values leave out spin–orbit coupling.", "The remaining notes are on the crystal's structure and ground state.", "With spin–orbit coupling a gap in r²SCAN+rVV10 is usually too narrow, so it needn't be nearer the real one than the gap without."], "caution": "The crystal's structure or ground state is in some doubt; see the notes after the results.", "values": {"mean_charges_e": {"Cs": 0.85, "Ge": 0.82, "I": -0.52, "Br": -0.74}, "mean_basin_volumes_Å3": {"Cs": 41.4, "Ge": 17.8, "I": 44.5, "Br": 46.3}}, "structure": {"cell": {"a": 5.804, "c": 17.947}, "sites": [["Cs", "4e", 0, 0, 0.3535], ["Ge", "2a", 0, 0, 0], ["I", "4c", 0, 0.5, 0], ["Br", "4e", 0, 0, 0.1568]], "relaxed_in": "r²SCAN+rVV10", "starting_structure": "a calculated one from the Open Quantum Materials Database"}, "ground_state": {"method": "r²SCAN+rVV10", "program": "our DFT code", "energy_above_hull_meV_per_atom": 54, "magnetic_order": "none"}, "notes_on_the_results": {"notes": ["The basins leave out 7% of the cell, where the density is under 0.001 electrons per bohr³.", "The remaining notes are on the crystal's structure and ground state.", "The crystal lies 54 meV per atom above another structure of this formula, one from our own calculations in space group I4/mmm too but with its atoms arranged differently.", "At its size, the gap in r²SCAN+rVV10 is typically 20 to 40% too narrow, by our tests, and can be under half the real one."]}, "run_times": {"this_property": ["Our DFT code, r²SCAN+rVV10 single point with Bader charges (7 atoms, 147 k-points): 27 s on 4 vCPUs (Intel Xeon)."]}}